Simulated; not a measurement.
{"material": "amorphous SiO₂/largely crystalline HfO₂ with an oxide layer of 75% Th and 25% Mo", "family": "dipole layers between amorphous silica and largely crystalline hafnia", "design": {"dopant": "Mo", "codopant": "Th", "share": 75}, "added_cations_1e14_per_cm2": {"Mo": 1.81, "Th": 5.44}, "method": "Learned potentials made this structure. NEP89 quenched the two films, and PET-MAD relaxed them, and then, with every mass set to 25 u, melted the middle of the stack at 5000 K, held it at 3200 K for 4.5 ps, cooled it to 1400 K in 9 ps and then to 100 K, and relaxed it. r²SCAN at 500 eV (PAW, Γ point, dipole correction) then relaxed it for up to 12 steps, towards 0.12 eV/Å. Atoms tagged 0 stayed where the potentials put them, and those tagged 2 moved as one body. The undoped stacks' and crystalline oxides' values were calculated beforehand in the DFT code, with the same PAW files. A threshold shift is the vacuum step of a blank, which is the same stack with a layer of HfO₂, less this stack's.", "check_against_measurements": "This method missed its check: for six elements, differences between mean shifts were 0.32 V off, where 0.25 was allowed and predicting no change gives 0.44. That supports a large change's direction, and not its size. The other quantities are unchecked. No measured shift was compared for Mo. No measured shift was compared for Th.", "limits": "There is no silicon channel, gate metal or fixed charge, and the layer was put at the interface by hand. The potentials have no explicit long-range electrostatics. PET-MAD's energies favour large dipoles more than r²SCAN's do, so it probably exaggerates differences between layers. The slab's free faces can set its gap. The melt's height is fixed by an assumed volume for each oxide, which the added thickness mostly repeats.", "note": "This is one small glass. Its step scatters from glass to glass by 0.6 to 1.2 V, depending on the layer, so only the mean of many is a prediction. A state's shares are as the DFT code divides it among the atoms, and another division would give other shares.", "zero_of_the_shifts": "The blank only adds HfO₂ to HfO₂, which should shift nothing, yet its vacuum step lies 0.26 ± 0.05 V from that of the stack with no layer, for an unknown cause. So the zero of these shifts is unsure by about that much, and those from the blank were mostly more negative than the measured ones.", "threshold_shift_of_all_cells_V": {"mean": -0.302, "standard_error": 0.068, "cells": 125, "mean_from_the_stack_with_no_layer": -0.033}, "r2SCAN": {"vacuum_step_hafnia_less_silica_eV": -0.75, "slab_gap_eV": 2.413, "highest_filled_state_shares": {"O": 0.95, "Si": 0.0, "Hf": 0.05, "Th": 0.0, "Mo": 0.0}, "lowest_empty_state_shares": {"O": 0.38, "Si": 0.0, "Hf": 0.05, "Th": 0.01, "Mo": 0.57}, "threshold_shift_V": -0.134, "largest_force_left_eV_per_angstrom": 0.101, "dopants": {"Mo": {"effective_coordination_number": 4.2, "oxygen_bond_angstrom": 1.801, "share_of_its_oxygens_on_Si": 0.0, "share_of_its_oxygens_on_Hf": 0.78}, "Th": {"effective_coordination_number": 4.94, "oxygen_bond_angstrom": 2.31, "share_of_its_oxygens_on_Si": 0.34, "share_of_its_oxygens_on_Hf": 0.62}}, "Si_O_Si_bridges": 40, "oxygens_on_one_Si": 16, "O_O_bonds": 0}, "structure_from_the_learned_potentials": {"cell_angstrom": [10.5, 10.5, 30.0], "elements": "O Si O O O O Si O O O Si O O Si O O Si Si Si O O Si O O O Si Si O Si O O O Si O O Si Si O O Si O Si O Si O O O O Si Si O O Si O O Si O O Si O O O O O O O Si O O O Si O O O Hf O O O O O Hf O O Hf O O Hf O O O Hf O O O Hf O O O Hf O Hf O O O O O O O O O O O Hf O O Hf Hf Hf O O Hf O O Hf Hf Hf Hf Hf Hf Hf O O O Hf Hf Hf O O O O O O Hf O O O O Th O O O O O O Th Th O Mo O O O O O O O Mo Th Th O Th", "tags": "01001000101100110111010010110011010010011000100000010010000101110110111111221222111211221221211221211122211212222211212222212122211111112111121211111111111111111111111111", "positions_angstrom": [[7.891, 5.193, 6.326], [9.294, 2.007, 10.447], [6.822, 0.282, 8.056], [1.609, 0.13, 8.006], [1.777, 2.149, 10.245], [0.536, 1.276, 5.885], [8.693, 3.921, 6.99], [8.406, 7.182, 8.027], [3.664, 0.695, 12.17], [0.491, 7.145, 7.92], [8.822, 4.882, 10.025], [7.81, 1.72, 9.866], [2.058, 3.404, 5.376], [9.74, 7.282, 8.966], [9.92, 6.058, 10.032], [6.813, 8.443, 9.842], [4.563, 2.6, 8.264], [0.534, 6.862, 13.392], [8.78, 0.494, 14.891], [7.387, 5.608, 10.221], [5.439, 8.671, 7.759], [2.31, 8.074, 11.381], [3.94, 5.146, 5.237], [1.858, 6.798, 5.646], [2.746, 4.878, 9.644], [4.308, 0.776, 5.936], [6.399, 6.896, 10.426], [1.35, 9.359, 11.578], [6.03, 9.64, 8.91], [7.02, 7.79, 5.853], [3.862, 8.564, 11.871], [7.468, 1.258, 14.246], [7.302, 1.797, 8.322], [9.618, 8.617, 9.858], [4.41, 7.724, 5.491], [0.564, 7.515, 6.323], [6.851, 2.705, 14.895], [9.622, 7.086, 5.695], [4.414, 2.258, 5.187], [2.875, 3.445, 10.42], [9.692, 1.026, 11.651], [1.221, 1.483, 8.808], [6.127, 2.892, 8.362], [3.434, 6.524, 5.973], [5.591, 3.335, 14.078], [3.928, 3.719, 7.31], [5.436, 10.142, 5.578], [4.317, 1.161, 7.528], [8.194, 6.815, 6.447], [3.628, 3.622, 5.721], [8.135, 2.38, 7.038], [6.276, 9.156, 17.672], [0.884, 2.815, 6.305], [3.536, 6.479, 7.583], [10.144, 1.501, 9.139], [1.424, 10.497, 6.384], [8.848, 4.271, 8.551], [2.868, 0.084, 5.648], [5.616, 8.594, 6.142], [9.294, 3.594, 10.928], [0.703, 9.109, 6.066], [6.572, 7.188, 12.005], [3.025, 3.668, 11.982], [5.034, 10.264, 10.034], [10.112, 3.799, 6.217], [4.122, 2.666, 9.779], [3.446, 6.304, 9.205], [1.507, 2.741, 7.821], [4.961, 6.428, 9.836], [1.745, 6.817, 12.253], [4.66, 10.068, 11.638], [2.58, 7.512, 9.87], [4.147, 8.985, 14.757], [4.827, 0.952, 19.056], [10.099, 0.675, 23.283], [8.352, 10.059, 22.996], [10.056, 1.098, 21.164], [6.6, 9.737, 24.808], [8.35, 7.336, 22.804], [8.347, 2.086, 22.797], [10.248, 3.667, 14.885], [0.277, 3.602, 20.037], [8.192, 0.394, 18.963], [4.849, 8.59, 24.386], [0.988, 5.913, 18.918], [8.421, 4.999, 19.454], [1.348, 8.592, 24.389], [1.348, 4.813, 22.999], [1.187, 0.877, 18.802], [4.848, 10.06, 22.994], [8.348, 3.337, 24.383], [0.52, 3.946, 16.598], [8.349, 4.811, 22.997], [10.201, 5.992, 21.248], [8.356, 6.654, 20.596], [3.1, 2.044, 24.753], [3.103, 7.296, 24.761], [6.514, 0.793, 21.131], [6.599, 5.924, 23.288], [1.308, 2.823, 13.935], [9.72, 0.785, 17.689], [9.59, 6.304, 17.015], [4.846, 4.812, 22.998], [6.596, 7.296, 24.756], [6.598, 2.045, 24.751], [4.436, 9.019, 20.0], [2.824, 3.441, 20.608], [4.845, 7.337, 22.801], [9.326, 7.709, 19.124], [4.846, 2.086, 22.797], [10.095, 2.043, 24.756], [1.348, 10.061, 22.996], [3.098, 0.675, 23.282], [1.345, 7.339, 22.807], [1.802, 0.138, 14.72], [9.992, 4.613, 18.167], [8.35, 8.589, 24.387], [2.333, 9.003, 15.558], [3.097, 9.738, 24.809], [1.345, 2.088, 22.799], [4.847, 3.337, 24.383], [10.1, 9.736, 24.812], [10.096, 7.294, 24.765], [1.507, 5.146, 20.697], [10.098, 5.927, 23.291], [1.273, 1.906, 20.596], [1.347, 3.339, 24.385], [6.6, 0.674, 23.281], [3.097, 5.927, 23.29], [4.948, 7.185, 20.688], [6.499, 5.987, 21.207], [6.893, 8.192, 20.235], [6.36, 3.346, 20.806], [5.389, 7.86, 13.5], [4.692, 2.412, 20.573], [6.415, 10.008, 19.593], [6.598, 4.485, 24.811], [3.193, 6.146, 21.157], [6.716, 8.225, 14.995], [1.587, 8.706, 19.503], [3.021, 0.835, 20.979], [10.098, 4.484, 24.813], [3.119, 10.258, 19.102], [3.097, 4.485, 24.813], [5.973, 9.747, 12.544], [9.677, 7.484, 12.729], [6.607, 5.769, 17.129], [8.021, 7.776, 16.819], [9.448, 10.052, 13.794], [8.216, 10.213, 16.233], [8.174, 3.642, 14.998], [3.938, 4.898, 16.348], [0.261, 5.376, 13.967], [3.422, 9.98, 17.144], [8.276, 2.513, 20.426], [1.483, 0.906, 12.734], [9.823, 1.502, 15.664], [0.625, 7.821, 18.337], [4.352, 6.194, 13.733], [4.482, 6.432, 18.803], [6.128, 2.024, 16.215], [1.135, 7.83, 14.53], [1.857, 7.558, 17.096], [4.999, 3.684, 18.672], [10.381, 9.214, 17.344], [5.037, 5.14, 17.71], [3.57, 4.247, 14.032], [5.593, 10.381, 16.008], [9.244, 2.647, 18.208], [8.775, 9.177, 11.808]]}, "structure_after_r2SCAN": {"cell_angstrom": [10.5, 10.5, 30.0], "elements": "O Si O O O O Si O O O Si O O Si O O Si Si Si O O Si O O O Si Si O Si O O O Si O O Si Si O O Si O Si O Si O O O O Si Si O O Si O O Si O O Si O O O O O O O Si O O O Si O O O Hf O O O O O Hf O O Hf O O Hf O O O Hf O O O Hf O O O Hf O Hf O O O O O O O O O O O Hf O O Hf Hf Hf O O Hf O O Hf Hf Hf Hf Hf Hf Hf O O O Hf Hf Hf O O O O O O Hf O O O O Th O O O O O O Th Th O Mo O O O O O O O Mo Th Th O Th", "tags": "01001000101100110111010010110011010010011000100000010010000101110110111111221222111211221221211221211122211212222211212222212122211111112111121211111111111111111111111111", "positions_angstrom": [[7.891, 5.193, 6.326], [9.288, 2.018, 10.44], [6.822, 0.282, 8.056], [1.609, 0.13, 8.006], [1.778, 2.161, 10.233], [0.536, 1.276, 5.885], [8.693, 3.921, 6.99], [8.406, 7.182, 8.027], [3.68, 0.719, 12.164], [0.491, 7.145, 7.92], [8.82, 4.889, 10.022], [7.807, 1.72, 9.865], [2.058, 3.404, 5.376], [9.74, 7.282, 8.966], [9.929, 6.049, 10.02], [6.818, 8.461, 9.838], [4.563, 2.6, 8.264], [0.567, 6.92, 13.339], [8.736, 0.577, 14.844], [7.39, 5.624, 10.225], [5.439, 8.671, 7.759], [2.34, 8.133, 11.336], [3.94, 5.146, 5.237], [1.858, 6.798, 5.646], [2.759, 4.902, 9.642], [4.308, 0.776, 5.936], [6.406, 6.915, 10.435], [1.41, 9.434, 11.53], [6.03, 9.64, 8.91], [7.02, 7.79, 5.853], [3.893, 8.595, 11.838], [7.429, 1.336, 14.18], [7.302, 1.797, 8.322], [9.612, 8.608, 9.867], [4.41, 7.724, 5.491], [0.564, 7.515, 6.323], [6.824, 2.797, 14.825], [9.622, 7.086, 5.695], [4.414, 2.258, 5.187], [2.877, 3.463, 10.408], [9.698, 1.04, 11.638], [1.221, 1.483, 8.808], [6.127, 2.892, 8.362], [3.434, 6.524, 5.973], [5.515, 3.382, 14.052], [3.928, 3.719, 7.31], [5.436, 10.142, 5.578], [4.317, 1.161, 7.528], [8.194, 6.815, 6.447], [3.628, 3.622, 5.721], [8.135, 2.38, 7.038], [6.252, 9.281, 17.627], [0.884, 2.815, 6.305], [3.536, 6.479, 7.583], [10.142, 1.517, 9.13], [1.424, 10.497, 6.384], [8.848, 4.271, 8.551], [2.868, 0.084, 5.648], [5.616, 8.594, 6.142], [9.282, 3.599, 10.926], [0.703, 9.109, 6.066], [6.601, 7.234, 12.006], [3.001, 3.672, 11.967], [5.027, 10.288, 10.01], [10.112, 3.799, 6.217], [4.122, 2.676, 9.778], [3.457, 6.327, 9.202], [1.507, 2.741, 7.821], [4.97, 6.447, 9.844], [1.757, 6.876, 12.185], [4.674, 10.104, 11.617], [2.608, 7.564, 9.83], [4.123, 9.07, 14.7], [4.785, 1.103, 18.973], [10.038, 0.871, 23.209], [8.291, 10.255, 22.922], [10.004, 1.285, 21.09], [6.539, 9.933, 24.734], [8.29, 7.531, 22.73], [8.286, 2.282, 22.722], [10.236, 3.736, 14.822], [0.224, 3.763, 19.98], [8.148, 0.541, 18.904], [4.788, 8.785, 24.311], [0.95, 6.059, 18.86], [8.38, 5.17, 19.371], [1.287, 8.787, 24.314], [1.287, 5.008, 22.924], [1.154, 1.038, 18.734], [4.788, 10.256, 22.919], [8.287, 3.532, 24.308], [0.469, 4.056, 16.539], [8.289, 5.006, 22.922], [10.138, 6.157, 21.178], [8.308, 6.823, 20.522], [3.039, 2.24, 24.678], [3.043, 7.491, 24.687], [6.459, 0.982, 21.054], [6.538, 6.12, 23.213], [1.315, 2.876, 13.935], [9.663, 0.93, 17.633], [9.564, 6.43, 16.932], [4.786, 5.008, 22.923], [6.535, 7.492, 24.682], [6.537, 2.24, 24.676], [4.398, 9.183, 19.934], [2.775, 3.599, 20.541], [4.784, 7.532, 22.727], [9.301, 7.859, 19.041], [4.786, 2.282, 22.722], [10.034, 2.239, 24.681], [1.287, 10.257, 22.921], [3.038, 0.871, 23.207], [1.285, 7.534, 22.732], [1.781, 0.21, 14.694], [9.968, 4.771, 18.101], [8.289, 8.784, 24.313], [2.322, 9.088, 15.532], [3.037, 9.933, 24.734], [1.284, 2.284, 22.724], [4.786, 3.532, 24.308], [10.04, 9.931, 24.738], [10.035, 7.489, 24.69], [1.456, 5.307, 20.635], [10.037, 6.122, 23.216], [1.231, 2.071, 20.519], [1.286, 3.535, 24.31], [6.54, 0.869, 23.206], [3.037, 6.123, 23.215], [4.886, 7.351, 20.618], [6.445, 6.168, 21.131], [6.854, 8.363, 20.169], [6.291, 3.532, 20.715], [5.378, 7.915, 13.492], [4.648, 2.572, 20.498], [6.362, 10.17, 19.533], [6.537, 4.681, 24.736], [3.132, 6.328, 21.084], [6.674, 8.318, 14.977], [1.578, 8.858, 19.418], [2.975, 0.996, 20.911], [10.037, 4.68, 24.738], [3.075, 10.417, 19.034], [3.036, 4.681, 24.738], [6.002, 9.794, 12.497], [9.688, 7.512, 12.711], [6.533, 5.873, 17.051], [7.944, 7.856, 16.811], [9.4, 10.101, 13.775], [8.187, 10.322, 16.202], [8.15, 3.736, 14.864], [3.833, 5.044, 16.293], [0.354, 5.425, 13.911], [3.415, 10.095, 17.084], [8.226, 2.692, 20.357], [1.487, 0.959, 12.697], [9.776, 1.61, 15.589], [0.607, 7.977, 18.25], [4.347, 6.262, 13.672], [4.432, 6.583, 18.729], [6.172, 2.13, 16.186], [1.179, 7.902, 14.457], [1.848, 7.631, 17.039], [4.916, 3.814, 18.584], [10.427, 9.383, 17.258], [4.953, 5.277, 17.639], [3.491, 4.346, 14.005], [5.556, 10.498, 15.965], [9.205, 2.79, 18.151], [8.705, 9.184, 11.81]]}, "run_times": ["melt and quench of 2 cells with the learned potential PET-MAD, 64 runs (170 atoms): 2,316 to 6,025 s each on 4 vCPUs (AMD EPYC, Intel Xeon).", "r²SCAN relaxation, 127 runs (170 atoms): 137 to 1,621 s each on 16 vCPUs (AMD EPYC, Intel Xeon).", "HSE06 single point, 4 runs (170 atoms): 528 to 2,302 s each on 16 vCPUs (AMD EPYC, Intel Xeon)."]}